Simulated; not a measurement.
{"formula": "BaCaAu4Sn2", "space_group": "R-3m", "property": "electric field gradients and quadrupole couplings", "method": {"name": "r²SCAN", "program": "dft", "known_error": "These runs use's own PAW data, which differ from the ground state's."}, "notes": ["The gradients are for atoms at rest. Vzz is the tensor's principal value of largest size. A coupling is the size of eQVzz/h, for the isotope's tabulated quadrupole moment Q (Stone, IAEA, INDC(NDS)-0833, 2021). A site's number counts its element's sites in the structure's order.", "Spin–orbit coupling is left out, which can move the gradients at and beside Au and Sn. In our tests it moved some heavy elements' by next to nothing, and Bi's in Bi₂Se₃ by over half."], "caution": "Some of these results are doubtful; see the notes after them.", "structure": {"cell": {"a": 4.893, "c": 28.476}, "sites": [["Ba", "3a", 0, 0, 0], ["Ca", "3b", 0, 0, 0.5], ["Au", "6c", 0, 0, 0.1328], ["Au", "6c", 0, 0, 0.3985], ["Sn", "6c", 0, 0, 0.2399]], "relaxed_in": "r²SCAN", "starting_structure": "a calculated one from the Alexandria database"}, "values": {"sites": {"Ba": {"Vzz_1e21_V_per_m2": -1.77, "asymmetry": 0.0, "isotope": "137Ba", "quadrupole_coupling_size_MHz": 10.1, "highest_NQR_line_MHz": 5.05}, "Ca": {"Vzz_1e21_V_per_m2": 0.65, "asymmetry": 0.0, "isotope": "43Ca", "quadrupole_coupling_size_MHz": 0.636, "highest_NQR_line_MHz": 0.136}, "Au1": {"Vzz_1e21_V_per_m2": -5.73, "asymmetry": 0.0, "Vzz_axis": "along c (towards a neighbouring Sn)", "isotope": "197Au", "quadrupole_coupling_size_MHz": 75.8, "highest_NQR_line_MHz": 37.9}, "Au2": {"Vzz_1e21_V_per_m2": 24.1, "asymmetry": 0.0, "Vzz_axis": "along c (towards a neighbouring Ca)", "isotope": "197Au", "quadrupole_coupling_size_MHz": 319, "highest_NQR_line_MHz": 159}, "Sn": {"Vzz_1e21_V_per_m2": -2.0, "asymmetry": 0.0}}}, "ground_state": {"method": "r²SCAN", "program": "dft", "energy_above_hull_meV_per_atom": 110, "magnetic_order": "none"}, "notes_on_the_results": {"notes": ["By Löwdin's projections in the DFT code, Au1's d orbitals hold 9.71 electrons, and dxy + dx²−y² − (dxz + dyz)/2 − dz² is −0.01, with z along the axis of Vzz; Au2's d orbitals hold 9.69 electrons, and dxy + dx²−y² − (dxz + dyz)/2 − dz² is −0.01, with z along the axis of Vzz. These counts move charge from anions to cations, so they compare only between sites with like neighbours, and to about 0.03 electron. A positive imbalance makes Vzz more positive, but uneven p orbitals, which aren't counted, often outweigh it.", "The gradient at Au1 and Au2 is less sure than the known error says. Those of linear gold(I) were 11 to 38% too small, and those of square-planar gold(III) up to 1.9 mm/s off, most of all where the measured one is near zero.", "At Ba, Ca and Sn, a coarser mesh of k-points may change the gradient by up to a quarter, or by 0.04 × 10²¹ V/m² where it is small.", "The remaining notes are on the crystal's structure and ground state.", "Started from a learned potential's guess instead, DFT relaxes the crystal into another form, with space group R-3m and 25.35 Å³ per atom, which is 7 meV per atom lower, and which the energy above the hull doesn't count."]}, "run_times": {"this_property": ["r²SCAN single point with electric field gradients (8 atoms, 2,646 k-points): 62 s on 4 vCPUs (Intel Xeon).", "r²SCAN single point with electric field gradients on a coarser k-mesh as a check (8 atoms, 1,323 k-points): 27 s on 4 vCPUs (Intel Xeon).", "r²SCAN single point (8 atoms, 500 k-points): 25 s on 4 vCPUs (AMD EPYC).", "Together these used 7.6 vCPU-minutes."]}}